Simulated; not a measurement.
{"formula": "ZnMnS2", "space_group": "R3m", "property": "relaxed structure and formation energy", "method": {"name": "r²SCAN", "program": "dft", "known_error": "On compounds other than oxides and halides in our tests, it missed measured formation enthalpies by 0.06 eV per atom and volumes by 1.6% on average. Its competing phases and elements may have used any of our builds. Put on one zero, their energies agreed within 0.13 meV per atom in nine of ten, but about one magnetic run in fifty ended in another state."}, "notes": ["A learned potential took the relaxation's first steps, and DFT finished it. No distortion of lower symmetry was looked for, except any that an order of spins or orbitals brings, so the crystal may be unstable against one.", "The hull is built from a list of measured and predicted phases of these elements, in the same method. Most of those were relaxed by a learned potential and then loosely by DFT, which in a few left the potential's cell as it was.", "In our tests the cohesive energies of 22 transition metals missed by 0.4 eV per atom on average, and a compound carries its elements' errors in proportion.", "A label such as S1 counts that element's sites, in the structure's order.", "The formation energy is relative to hcp Zn, antiferromagnetic δ-Mn (lower in r²SCAN than its usual form) and orthorhombic S₈.", "Its gap is called direct or indirect in the zone of the magnetic cell, which is 4 times as large as the crystal's primitive cell and folds its bands.", "r²SCAN can choose the wrong magnetic order, or give one to a crystal that really has none."], "caution": "Some of these results are doubtful; see the notes after them.", "structure": {"cell": {"a": 3.85, "c": 19.146}, "sites": [["Zn", "3a", 0, 0, 0], ["Mn", "3a", 0, 0, 0.4995], ["S", "3a", 0, 0, 0.3733], ["S", "3a", 0, 0, 0.8779]], "relaxed_in": "r²SCAN", "before_relaxation": {"source": "a calculated one from the Alexandria database", "space_group": "R3m", "cell": {"a": 3.909, "c": 19.187}, "sites": [["Zn", "3a", 0, 0, 0], ["Mn", "3a", 0, 0, 0.499], ["S", "3a", 0, 0, 0.3735], ["S", "3a", 0, 0, 0.8773]]}}, "values": {"formation_energy_eV_per_atom": -1.035, "energy_above_hull_meV_per_atom": 16, "cohesive_energy_eV_per_atom": 3.69, "band_gap_eV": 2.22, "gap_is_direct": false, "least_direct_gap_eV": 2.26, "density_g_per_cm3": 3.74, "volume_Å3_per_atom": 20.49, "magnetic_order": "antiferromagnetic", "kind_of_order_is_decided_in_this_method": true, "net_moment_μB_per_formula_unit": 0.0, "dimensions_of_bonding": 3, "is_polar": true, "nearest_neighbours_Å": {"Zn–S": 2.34, "Mn–S": 2.38}, "neighbours": {"Zn": "4 S (1 at 2.34 and 3 at 2.35 Å) [ZnS₄ tetrahedron]", "Mn": "4 S (3 at 2.38 and 1 at 2.42 Å) [MnS₄ tetrahedron]", "S1": "3 Zn at 2.35 Å and 1 Mn at 2.42 Å", "S2": "1 Zn at 2.34 Å and 3 Mn at 2.38 Å"}, "shortest_distances_of_other_pairs_Å": {"Zn–Zn": 3.85, "Mn–Mn": 3.85, "Zn–Mn": 3.88}, "lowest_mixture_of_other_formulas": [{"formula": "MnS", "space_group": "F-43m", "share_of_atoms": 0.5, "formation_energy_eV_per_atom": -1.12, "structure_is_from": "the Materials Project"}, {"formula": "ZnS", "space_group": "F-43m", "share_of_atoms": 0.5, "formation_energy_eV_per_atom": -0.982, "structure_is_from": "the Materials Project"}], "energy_above_that_mixture_meV_per_atom": 16}, "notes_on_the_results": {"notes": ["Through its 4 S, Zn shares corners with 6 Zn (Zn–S–Zn 110°) and 6 Mn. Through its 4 S, Mn shares corners with 6 Zn and 6 Mn (Mn–S–Mn 108°).", "The MnS in the mixture lies 45 meV per atom below its usual form, which is in space group Fm-3m (COD 9008675).", "Another structure of this formula, one from the Materials Project in space group P3m1, is level with the crystal, and has nearly the same volume.", "The relaxed crystal is itself among the listed phases, one built by analogy with a form of ZnMnSe₂.", "A non-collinear magnetic order, of which none was calculated, is likely to be lower.", "In its magnetic order, a distortion shifts atoms by up to 0.02 Å, which is averaged out in the structure that is given. Before that averaging, Mn has 4 S at 2.37 to 2.42 Å.", "Without a U, the gap in r²SCAN of a compound with moments on an open d shell can be several times too narrow."]}, "run_times": {"relaxation_and_ground_state": ["The learned potential PET-OMat, first guess at the structure, which DFT may not use (4 atoms): 9 s on 4 vCPUs (AMD EPYC).", "r²SCAN single point, 12 runs (spin-polarised): from 8 s (4 atoms, 108 k-points) to 31 s (16 atoms, 32 k-points, light settings) on 4 vCPUs (Intel Xeon), summing to 2.7 min.", "r²SCAN single point, 4 runs (spin-polarised): from 10 s (16 atoms, 64 k-points, light settings) to 28 s (16 atoms, 128 k-points) on 16 vCPUs (Intel Xeon), summing to 66 s.", "r²SCAN relaxation (4 atoms, 108 k-points, spin-polarised, 5 steps): 13 s on 4 vCPUs (Intel Xeon).", "r²SCAN relaxation, 2 runs (spin-polarised, 5 steps): 18 s (8 atoms, 60 k-points) and 21 s (16 atoms, 36 k-points) on 16 vCPUs (Intel Xeon).", "r²SCAN single point with band energies, 2 runs (16 atoms, 128 k-points, spin-polarised): 13 s (bands at 10 k-points) and 53 s (bands at 75 k-points) on 16 vCPUs.", "Together these used 58 vCPU-minutes."]}}